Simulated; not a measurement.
{"formula": "Zr3Ni2", "space_group": "Immm", "property": "plasma frequency and Fermi velocity", "method": {"name": "r²SCAN", "program": "The DFT code and BoltzTraP2 26.3.1", "known_error": "In our tests on 28 metals, its plasma frequencies missed the measured ones by 13% in the median and were mostly too high, most of all in the magnets Fe and FeSn, at 1.7 and 2.6 times the measured."}, "notes": ["BoltzTraP2 interpolated the bands from 998 irreducible k-points. The sums over the Fermi surface are at 300 K, without spin–orbit coupling. The plasma frequency is Drude's, unscreened. All electrons are taken to have one mean free path λ, which isn't calculated. Correlations that make electrons heavier are left out."], "caution": "The crystal's structure or ground state is in some doubt; see the notes after the results.", "structure": {"cell": {"a": 3.393, "b": 6.121, "c": 8.747}, "sites": [["Zr", "2a", 0, 0, 0], ["Zr", "4j", 0.5, 0, 0.3021], ["Ni", "4h", 0, 0.1963, 0.5]], "relaxed_in": "r²SCAN", "starting_structure": "a calculated one from the Alexandria database"}, "values": {"plasma_frequency_eV": 3.76, "rms_fermi_velocity_1e5_m_per_s": 3.42, "resistivity_times_mean_free_path_1e-16_ohm_m2": 12.6, "lowest_plasma_frequency_eV": 2.99, "highest_plasma_frequency_eV": 4.52, "resistivity_times_mean_free_path_along_best_axis_1e-16_ohm_m2": 9.03, "resistivity_times_mean_free_path_along_worst_axis_1e-16_ohm_m2": 18.8}, "ground_state": {"method": "r²SCAN", "program": "dft", "energy_above_hull_meV_per_atom": 88, "magnetic_order": "none"}, "notes_on_the_results": {"notes": ["The plasma frequency is 4.52 eV along a, 3.61 along b and 2.99 along c, with a root mean square of 3.76. On their own k-mesh, these sums have 0.84 states per eV and atom at the Fermi level.", "The resistivity times λ is 9.03 × 10⁻¹⁶ Ω m² along a, 13.6 along b and 18.8 along c, with a harmonic mean of 12.6.", "The remaining notes are on the crystal's structure and ground state.", "Another structure of this formula, one from OQMD in space group P4/mbm, lies 30 meV per atom below the crystal."]}, "run_times": {"this_property": ["r²SCAN single point with band energies, 4 runs (5 atoms, 576 k-points): from 15 s (bands at 144 k-points) to 29 s (bands at 320 k-points) on 4 vCPUs (Intel Xeon), summing to 1.7 min.", "r²SCAN single point with band energies (5 atoms, 576 k-points, bands at 998 k-points): 16 s on 16 vCPUs (Intel Xeon).", "BoltzTraP2, band interpolation and Boltzmann transport, 3 runs (5 atoms, 6 bands): from 5 s (144 irreducible k-points) to 11 s (998 irreducible k-points) on 4 vCPUs (AMD EPYC), summing to 21 s.", "Together these used 12 vCPU-minutes."]}}